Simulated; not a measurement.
{"what": "the F 1s, Hf 4f and O 1s XPS lines at a defect", "defect": "a vacancy of O", "passivant": "F", "place": "1.1 Å into the amorphous HfO₂ from interface 1, monolayer MoS₂ under amorphous HfO₂", "stack": "amorphous HfO₂ on monolayer MoS₂", "model": "The clean cell has 198 atoms and is 12.7 × 11.0 Å in the plane. It repeats 6 Å of monolayer MoS₂ and 13 Å of amorphous HfO₂, with no vacuum. The periodic stack alternates unstrained monolayer MoS₂ with amorphous HfO₂, whose outermost O atoms are 11 Å apart, across van der Waals gaps. One S atom has a weak bond of 2.9 Å to an exposed Hf. The oxide's faces have 2.9 hydroxyl groups per nm². The oxide was melted and quenched alone, between flat walls, on the learned potential NEP89, and then annealed on the learned potential PET-MAD, while a restraint kept the film from polarising along the normal. This one was chosen from 8 that r²SCAN+rVV10 relaxed, by their energies, gaps, built-in fields and odd coordinations. r²SCAN+rVV10 aged it by keeping whichever of 252 local disturbances lowered it without ordering the glass further, and relaxed its atoms and its period. It is one model of many possible local structures.", "method": "XPS binding energies by ΔSCF in VASP 6.6.1, with plane waves to 420 eV and PAW potentials, in the screened hybrid HSE06, the meta-GGA r²SCAN and the GGA PBEsol, each self-consistent. A binding energy is the total energy with one core electron taken from one atom, less the ground state's, with the atoms held. The valence electrons relax about the hole. The hole is spherical and has no spin, and the other core electrons are frozen, so there are no multiplets, spin–orbit splittings, satellites or widths. The structures were relaxed beforehand in our DFT code's HSE06 with D3(BJ). The runs have the one k-point (¼, ¼, ¼). The electron leaves the cell, and the hole's periodic images are removed by this study's own solution of Komsa and Pasquarello's model, with the layers' calculated optical permittivities. That leaves a lone hole at its nearest interface, with the thick layer on each side going on for ever, and with any layer of under 8.5 Å between them as it is. No layer has free carriers. That model has 0.9 Å of vacuum on each side of the monolayer, which best fitted the calculated potential about holes in such stacks. The defect has the lowest form that a search found near its site, from starts that were built by rule or proposed by learned potentials. It's named as it was built, and its bonds show what it became. Only a few of the added and near atoms have a hole. Most near ones were picked for a bond to an added atom or for the largest change of their potential in our DFT code, so they aren't typical. Each charge has the spin that a search for lower electronic states found in our DFT code, and keeps it with the hole. Of the charges that stayed at the defect, those given are up to three that HSE06 has lowest as the Fermi level crosses the gap of monolayer MoS₂, with the one at its top, and the neutral one of a bare O vacancy. None under −4 was tried, and those over +4 only for some impurities and added protons. The defect's own images are removed by that model too, with static permittivities, and its cell is lined up with the clean stack at the far atoms. The PAW files are F, H, Hf_sv_GW, Mo_sv, O and S_GW. VASP's warning from BRMIX comes once, as a charged cell's run starts from neutral atoms' densities, and is harmless there. Where mixing didn't settle, a run went on by direct minimisation, and any error from FEXCP is that first try's.", "known_errors": "Against measurements, this study's HSE06 values (r²SCAN's at metals) were off on average by 0.32 eV (28.4%) in 55 shifts of atoms at interfaces or defects (with the right sign in 50 of the 51 of 0.3 eV or more), 0.33 eV (12.1%) in 16 shifts between layers (with the right sign in 16 of the 16 of 0.3 eV or more) and 0.42 eV (42% of a typical shift of 1 eV) in 38 lines counted from another element's or from a metal's Fermi level. Our marks are 25% with nine right signs in ten for each of the first two groups, and 0.5 eV for the third. By those, the first misses. Without GeO₂'s values, whose miss led us to change Ge's PAW file, the first group was 0.29 eV (26.6%) off, and the first misses. 49 more measured values have no calculated one. A measured peak's assignment to a bonding is itself often inferred, and some were measured on another shell, as Ga's and Ge's 3d. Of the shifts in the first two groups, O's 12 were 0.50 eV (32.1%) off. As a test of the frozen core, HSE06's shifts between gas molecules were set against all-electron ΔSCF in PySCF: F 1s was, on average over 9 shifts, 0.05 eV (3%) off, mostly too large; Hf 4f was, on average over 3 shifts, 0.29 eV (21%) too large; O 1s was, on average over 15 shifts, 0.02 eV (1%) off. In r²SCAN, a cell of twice the area moved six shifts in three clean stacks by up to 0.04 eV (4% of a shift of 1 eV), and a 4 × 4 mesh of k-points by up to 0.01. A shift between two layers includes this model's interface dipole. Its error can only be judged from the band offsets, which have the functional's own error too. Over this study's defects the size checks average 0.02, 0.03 and 0.07 eV at charges 0, ±1 and ±2 (about 9, 3 and 6% of the initial-state changes), though far-reaching forms have none. At ±3 and ±4, where few have one, the correction for the defect's images averages 0.4 eV (25%). No higher charge has one, so those are the least sure. ", "conventions": "A shift is positive where the binding energy is higher, and counts from a layer's mean line in the clean stack: Hf 4f and O 1s from that of the amorphous HfO₂. A mean line is that of the layer's regular inner atoms, with their mean initial state and the mean screening of up to three of them. A shift's initial-state part is that of the core's Kohn–Sham level in the ground state, and its final-state part is the rest, which comes from how the hole is screened. Each binding energy is calculated as a difference from the same line in a gas, and put on an absolute scale by the measured F 1s at 694.23 eV in HF (as given in Huang, J. Chem. Theory Comput., 20, 7990, 2024) and O 1s at 539.9 eV in H₂O (as given in Huang, J. Chem. Theory Comput., 20, 7990, 2024). A shift uses no measured value. The valence edge of monolayer MoS₂ is the lone sheet's, at the layer's middle in the clean stack, in each functional's own bands, and a crystal's includes spin–orbit coupling. Its distance from this cell's last filled level is our DFT code's, with r²SCAN's for PBEsol. A measurement from the Fermi level is higher by that level's height over the edge. An IAO charge is an atom's charge in our DFT code's intrinsic atomic orbitals, in HSE06, without the hole. Atoms keep their numbers in the clean stack. A depth counts from the plane that divides two layers, which an interface's own atoms can lie on either side of. Interface 1 is monolayer MoS₂ under amorphous HfO₂. Interface 2 is monolayer MoS₂ over amorphous HfO₂. Added atoms follow the last. A change is an atom's binding energy with the defect, less its own in the clean stack. Places in Å count from the defect's centre, with z across the layers.", "mean_lines_of_the_clean_stack": [{"line": "Hf 4f", "layer": "amorphous HfO₂", "inner_atoms": 26, "of_which_a_hole_counts_in_the_mean": 3, "shift_eV": "the zero", "Hf 4f binding energy from the valence edge of monolayer MoS₂, less that of gaseous HfF₄ from the vacuum, eV": {"HSE06": -10.77, "r²SCAN": -10.34, "PBEsol": -10.14}, "standard_deviation_of_their_initial_state_shifts_in_PBEsol_eV": 0.25, "slope_of_the_layer's_initial_state_shifts_along_z_in_PBEsol_eV_per_nm": 0.07, "part of the line that is screening by the other layers, in the continuum model, eV": 0.0}, {"line": "O 1s", "layer": "amorphous HfO₂", "inner_atoms": 63, "of_which_a_hole_counts_in_the_mean": 3, "shift_eV": "the zero", "O 1s binding energy from the valence edge of monolayer MoS₂, eV": {"HSE06": 528.33, "r²SCAN": 528.68, "PBEsol": 529.02}, "standard_deviation_of_their_initial_state_shifts_in_PBEsol_eV": 0.26, "slope_of_the_layer's_initial_state_shifts_along_z_in_PBEsol_eV_per_nm": 0.07, "part of the line that is screening by the other layers, in the continuum model, eV": 0.0}], "the_same_atoms_in_the_clean_stack": [{"atom": "Hf69", "place": "2.2 Å into the amorphous HfO₂ from interface 1", "bonds_angstrom": {"O160": 1.963, "O129": 2.036, "O190": 2.126, "O178": 2.15, "O124": 2.157, "O166": 2.337}, "iao_charge": 1.56, "Hf 4f shift, eV": {"HSE06": -0.24, "r²SCAN": -0.24, "PBEsol": -0.2}, "parts_of_PBEsol's_shift_eV": {"initial_state": -0.17, "final_state": -0.03}}, {"atom": "Hf75", "place": "2.2 Å into the amorphous HfO₂ from interface 1", "bonds_angstrom": {"O128": 1.965, "O166": 1.988, "O160": 2.002, "O139": 2.112, "O143": 2.14, "O95": 2.319}, "iao_charge": 1.46, "Hf 4f shift, eV": {"HSE06": -0.93, "r²SCAN": -0.88, "PBEsol": -0.83}, "parts_of_PBEsol's_shift_eV": {"initial_state": -0.84, "final_state": 0.01}}, {"atom": "O129", "place": "4.2 Å into the amorphous HfO₂ from interface 1", "bonds_angstrom": {"Hf86": 2.018, "Hf69": 2.036, "Hf83": 2.201}, "bond_angles_degrees": [100, 109, 148], "iao_charge": -0.77, "O 1s shift, eV": {"HSE06": -0.08, "r²SCAN": -0.06, "PBEsol": -0.06}, "parts_of_PBEsol's_shift_eV": {"initial_state": -0.05, "final_state": -0.01}}], "with_the_defect": [{"charge": "+1", "net_spin_moment_mu_B": 0, "Fermi levels at which our DFT code's HSE06 has it lowest of the charges that stayed at the defect, in eV over the valence edge of monolayer MoS₂ where that layer comes nearest, in a gap of 2.12 eV": [0.0, 2.12], "place": "1.0 Å into the amorphous HfO₂ from interface 1", "new_bonds_angstrom": {"Hf69–F199": 2.07, "Hf75–F199": 2.18}, "atoms_with_a_hole": [{"atom": "F199", "which": "added", "place": "1.0 Å into the amorphous HfO₂ from interface 1", "bonds_angstrom": {"Hf69": 2.069, "Hf75": 2.182}, "bond_angles_degrees": [100], "iao_charge": -0.5, "F 1s binding energy from the valence edge of monolayer MoS₂, eV": {"HSE06": 683.69, "r²SCAN": 684.1, "PBEsol": 684.22}}, {"atom": "Hf69", "which": "bonded to the added F", "place": "2.2 Å into the amorphous HfO₂ from interface 1", "bonds_angstrom": {"O129": 1.971, "F199": 2.069, "O190": 2.098, "O178": 2.102, "O124": 2.115, "O166": 2.246}, "iao_charge": 1.62, "Hf 4f shift, eV": {"HSE06": 0.6, "r²SCAN": 0.56, "PBEsol": 0.53}, "parts_of_PBEsol's_shift_eV": {"initial_state": 0.5, "final_state": 0.03}, "change_eV": {"HSE06": 0.84, "r²SCAN": 0.79, "PBEsol": 0.74}, "parts_of_PBEsol's_change_eV": {"initial_state": 0.67, "final_state": 0.07}}, {"atom": "Hf75", "which": "bonded to the added F", "place": "2.3 Å into the amorphous HfO₂ from interface 1", "bonds_angstrom": {"O128": 1.952, "O166": 1.987, "O143": 1.995, "O139": 2.084, "F199": 2.182, "O95": 2.236}, "iao_charge": 1.51, "Hf 4f shift, eV": {"HSE06": -0.19, "r²SCAN": -0.19, "PBEsol": -0.18}, "parts_of_PBEsol's_shift_eV": {"initial_state": -0.24, "final_state": 0.06}, "change_eV": {"HSE06": 0.74, "r²SCAN": 0.69, "PBEsol": 0.65}, "parts_of_PBEsol's_change_eV": {"initial_state": 0.6, "final_state": 0.05}}, {"atom": "O129", "which": "3.8 Å from the defect's centre", "place": "4.2 Å into the amorphous HfO₂ from interface 1", "bonds_angstrom": {"Hf69": 1.971, "Hf86": 2.032, "Hf83": 2.235}, "bond_angles_degrees": [99, 108, 150], "iao_charge": -0.74, "O 1s shift, eV": {"HSE06": 0.38, "r²SCAN": 0.38, "PBEsol": 0.35}, "parts_of_PBEsol's_shift_eV": {"initial_state": 0.34, "final_state": 0.01}, "change_eV": {"HSE06": 0.46, "r²SCAN": 0.44, "PBEsol": 0.41}, "parts_of_PBEsol's_change_eV": {"initial_state": 0.38, "final_state": 0.03}}], "near_atoms_angstrom": {"F199": [0.0, 0.0, 0.0], "Hf69": [0.65, -1.54, 1.22], "Hf75": [-1.48, 0.9, 1.32], "O166": [-1.32, -0.92, 2.1], "O95": [0.49, 1.14, 2.35], "O139": [-0.86, 2.7, 0.46], "S2": [-1.17, -0.67, -2.57], "O124": [2.67, -0.93, 1.1], "O128": [-3.06, 0.54, 0.23], "Hf77": [1.15, 2.74, 1.12], "S7": [2.02, -0.65, -2.56], "S10": [0.44, 2.1, -2.55], "O190": [-0.55, -3.21, 0.8], "O183": [2.85, 1.84, 0.62], "O178": [1.83, -3.2, 0.69], "O129": [0.74, -1.91, 3.15], "O127": [-3.24, -2.33, 0.07]}, "PBEsol's initial-state changes of the near atoms' lines, with no hole, eV": {"Hf69 4f": 0.67, "Hf75 4f": 0.6, "O166 1s": 0.35, "O95 1s": 0.36, "O139 1s": 0.35, "S2 2p": 0.11, "O124 1s": 0.24, "O128 1s": 0.23, "Hf77 4f": 0.18, "S7 2p": 0.11, "S10 2p": 0.1, "O190 1s": 0.23, "O183 1s": 0.19, "O178 1s": 0.29, "O129 1s": 0.38, "O127 1s": 0.16}}], "agreement_of_the_functionals_on_the_changes": {"margin": 0.1, "all methods": {"on_each_atom's_sign": {"agree": 3, "disagree": 0}, "on_each_pair's_order": {"agree": 2, "disagree": 0, "too_close_to_tell": 1}}, "r²SCAN against HSE06": {"on_each_atom's_sign": {"agree": 3, "disagree": 0}, "on_each_pair's_order": {"agree": 2, "disagree": 0, "too_close_to_tell": 1}, "mean_difference": -0.04, "mean_absolute_difference_as_percent_of_the_mean_size": 5.9, "mean_absolute_difference_in_changes_between_atoms_as_percent_of_their_mean_size": 7.9}, "PBEsol against HSE06": {"on_each_atom's_sign": {"agree": 3, "disagree": 0}, "on_each_pair's_order": {"agree": 2, "disagree": 0, "too_close_to_tell": 1}, "mean_difference": -0.08, "mean_absolute_difference_as_percent_of_the_mean_size": 11.8, "mean_absolute_difference_in_changes_between_atoms_as_percent_of_their_mean_size": 13.2}}, "median minutes for one hole on 32 CPUs, with each functional starting from the last one's orbitals": {"PBEsol": 3.8, "r²SCAN": 4.9, "HSE06": 30.7}, "run_times": ["single points of the ground state in VASP, in PBEsol, then r²SCAN, then HSE06, 2 runs (198 atoms): 2,780 to 3,165 s each on 32 vCPUs (AMD EPYC).", "single points with a core hole in VASP, in PBEsol, then r²SCAN, then HSE06, 13 runs (198 atoms): 1,516 to 3,762 s each on 32 vCPUs (AMD EPYC, Intel Xeon)."]}